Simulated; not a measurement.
{"formula": "AgInP2Se6", "space_group": "P-31c", "property": "point defect", "of": {"defect": "In vacancy"}, "method": {"name": "HSE06 supercell at one k-point, with the atoms held where r²SCAN+rVV10 left them after a search in PBEsol, and corrected for its size", "program": "VASP 6.6.1, with our DFT code for the band gap and the permittivities, and pydefect 0.10.1 for the correction"}, "notes": ["Charges from +1 to −3 were calculated, in a supercell of 60 atoms whose images lie 11.2 Å apart. There, at one mean-value k-point, away from Γ, VASP relaxed 17 defect structures with PBEsol, and then, with r²SCAN+rVV10, the best at each charge that the defect held. A relaxation stops, often at its first step in the second functional, once it is predicted to gain under 4 meV more in the first or 8 meV in the second, and that gain is counted. One that runs out of steps may have up to 50 meV left. The size correction (after Kumagai and Oba) uses a static permittivity of 6.7 to 16.1 by axis.", "VASP then ran HSE06 on six of the defect's structures and on the perfect cell, with the atoms held. Those are the states that were stable in r²SCAN or might become so, and the hybrid hasn't tested any other charge. The valence-band top is the perfect cell's highest level, moved by r²SCAN's step from its k-point to the true top, and the gap of 1.4 eV is HSE06's by our DFT code.", "Each charge's spin was chosen at a k-point that splits degenerate levels, and in PBEsol unless another came close there, so a higher one may be the true one.", "The remaining notes are on the crystal's structure and ground state.", "r²SCAN+rVV10 puts Cu's and Ag's filled d levels too high, so such a compound's gap is typically 0.6 to 1.1 eV too narrow, and can close."], "caution": "Some of these results are doubtful; see the notes after them.", "structure": {"cell": {"a": 6.492, "c": 13.416}, "sites": [["Ag", "2c", "1/3", "2/3", 0.25], ["In", "2a", 0, 0, 0.25], ["P", "4f", "1/3", "2/3", 0.6656], ["Se", "12i", 0.0159, 0.3373, 0.6183]], "relaxed_in": "r²SCAN+rVV10", "starting_structure": "a measured one from the Crystallography Open Database"}, "values": {"host_band_gap_eV": 1.45, "stable_charges": [0, -1, -2, -3], "transition_levels": [{"charges": "0/-1", "above_valence_band_eV": 0.46, "below_conduction_band_eV": 0.99}, {"charges": "-1/-2", "above_valence_band_eV": 0.85, "below_conduction_band_eV": 0.59}, {"charges": "-2/-3", "above_valence_band_eV": 1.3, "below_conduction_band_eV": 0.15}]}, "ground_state": {"method": "r²SCAN+rVV10", "program": "our DFT code", "energy_above_hull_meV_per_atom": 0, "magnetic_order": "none"}, "notes_on_the_results": {"notes": ["As the Fermi level rises through the gap, the defect's charge goes from 0 to −1, then −2, then −3. (0/−1) lies 0.46 eV above the valence-band top and 0.99 eV below the conduction-band bottom. (−1/−2) lies 0.85 eV above the valence-band top and 0.59 eV below the conduction-band bottom. (−2/−3) lies 1.30 eV above the valence-band top and 0.15 eV below the conduction-band bottom. No positive state was found to be stable in the gap (though the crossing (+1/0) lies only 0.13 eV inside the valence band).", "Counting from the valence-band top, the study from r²SCAN+rVV10's energies, in the same gap, has (0/−1) at 0.22 eV; (−1/−2) at 0.23 eV; (−2/−3) at 1.33 eV.", "At a charge of −1, with two unpaired electrons, its 6 nearest Se (at first 2.78 Å away) move by up to 0.2 Å outwards and 0.1 Å inwards. At a charge of −2, with one unpaired electron and 77% of the atoms' spin on one Ag and four Se, its 6 nearest Se (at first 2.78 Å away) move by up to 0.2 Å outwards and 0.2 Å inwards. At a charge of 0, with three unpaired electrons, its 6 nearest Se (at first 2.78 Å away) move about 0.05 Å outwards. At a charge of −3, its 6 nearest Se (at first 2.78 Å away) move by under 0.05 Å on average.", "At a charge of 0 a carrier has a wide orbital, which in so small a cell gains up to 0.09 eV too much by exchange with itself, so it may be bound that much less.", "That near the conduction-band bottom, and at so high a charge, (−2/−3) may not lie in the gap at all, given the error of the correction for the cell's size.", "In r²SCAN another spin lay about as low at a charge of 0 and −1. The hybrid wasn't run with that spin, so such a charge may be more stable than it seems here."], "on_the_method": {"known_error": "This sort of defect wasn't checked systematically, but donors' levels deeper than 0.1 eV were 0.3 eV from measured ones on average, and anion vacancies' 0.5 eV."}}, "run_times": {"this_property": ["Our DFT code, r²SCAN single point, 2 runs (20 atoms): 15 s (32 k-points) and 25 s (108 k-points) on 4 vCPUs (AMD EPYC).", "Our DFT code, r²SCAN single point with band energies, 5 runs (20 atoms, 75 k-points): from 8 s (bands at 15 k-points) to 16 s (bands at 55 k-points) on 16 vCPUs (AMD EPYC), summing to 51 s.", "Our DFT code, HSE06 single point with band energies (20 atoms, 48 k-points, bands at 2 k-points): 2.8 min on 32 vCPUs (AMD EPYC).", "Our DFT code, HSE06 single point (20 atoms, 48 k-points): 3.5 min on 16 vCPUs (AMD EPYC).", "Our DFT code, r²SCAN single point with band energies (20 atoms, 48 k-points, bands at 4 k-points): 24 s on 4 vCPUs (AMD EPYC).", "Our DFT code, r²SCAN DFPT Γ-point phonons, permittivity and Born charges with their ground state (20 atoms, 75 k-points, further k-points of its own for the field's response): 3.4 min on 16 vCPUs (AMD EPYC).", "pydefect, finite-size charge corrections, 38 runs: 2 to 8 s each on 4 vCPUs (AMD EPYC), summing to 2.1 min.", "Its runs, timed or not, include those on the perfect crystal, and the semilocal search for the defect's structures."]}}